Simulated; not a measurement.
{"formula": "Li2MnGeBr6", "space_group": "R3", "property": "refractive index and optical absorption", "method": {"name": "r²SCAN+U+rVV10 by independent particles, moved to HSE06's gap, without excitons, local fields, phonons or spin–orbit coupling", "program": "dft", "known_error": "We have no test on magnets, and in our tests on 54 other crystals with direct gaps over 1.2 eV, it missed the refractive index measured below the gap by 3% on average."}, "notes": ["In a magnet one shift for all transitions is crude, and those within an ion's own shell, which colour many such crystals, are missing.", "The onsets share the error of HSE06's gap. We have no test on such magnets, and in our tests on 44 magnetic insulators of 3d metals HSE06 missed the measured gap by 0.7 eV on average.", "The remaining notes are on the crystal's structure and ground state.", "In our tests on five chlorides and bromides, the gap in r²SCAN with a U was up to 1.5 eV too narrow.", "r²SCAN+U+rVV10 can choose the wrong magnetic order, or give one to a crystal that really has none."], "caution": "Some of these results are doubtful; see the notes after them.", "structure": {"cell": {"a": 6.778, "c": 18.763}, "sites": [["Li", "3a", 0, 0, 0], ["Li", "3a", 0, 0, 0.4969], ["Mn", "3a", 0, 0, 0.686], ["Ge", "3a", 0, 0, 0.1872], ["Br", "9b", 0.0105, 0.693, 0.5939], ["Br", "9b", 0.0087, 0.3427, 0.7574]], "relaxed_in": "r²SCAN+U+rVV10 (U = 1.7 eV on Mn)", "starting_structure": "a calculated one from the Alexandria database"}, "values": {"refractive_index_at_long_wavelengths": 2.12, "electronic_permittivity": 4.48, "refractive_index_at_589_nm": 2.21, "birefringence_at_long_wavelengths": 0.001, "birefringence_at_589_nm": 0.004, "abbe_number": 16, "onset_of_direct_absorption_at_1_per_μm_eV": 3.94, "onset_above_band_gap_eV": 0.14, "onset_of_direct_absorption_at_10_per_μm_eV": 4.04, "direct_absorption_at_589_nm_per_μm": 0, "efficiency_of_an_ideal_solar_cell_0.5_μm_thick_by_direct_absorption_percent": 0.1}, "ground_state": {"method": "r²SCAN+U+rVV10", "program": "dft", "energy_above_hull_meV_per_atom": 32, "magnetic_order": "antiferromagnetic"}, "notes_on_the_results": {"notes": ["Every transition is moved up by 0.58 eV, which makes the least direct gap 3.93 eV, as in HSE06. The band gap in HSE06 is 3.81 eV, and without phonons nothing is absorbed between the two.", "The transition across r²SCAN+U+rVV10's least direct gap is weak: its Kane energy 2|p|²/m is 0.25 eV, as a mean over polarisations (0.31 across c and 0.15 along c). The first transition at that point whose mean Kane energy is 1 eV or more lies 0.49 eV higher.", "The polarisations' onsets lie close together: their spread, from where one reaches 1 per μm to where all do, is 0.04 eV.", "Up to 11 eV, the mean ε₂, smoothed by 0.1 eV, has peaks of 5.3 at 4.4 eV, 6.4 at 5.7 eV and 5.3 at 9.3 eV.", "The order of its spins splits polarisations that the given structure makes alike, so the spread of the onsets is unsure, and the birefringence may owe something to that order."]}, "run_times": {"this_property": ["HSE06 single point with band energies (20 atoms, 12 k-points, bands at 12 k-points, spin-polarised): 3.0 min on 16 vCPUs (Intel Xeon).", "r²SCAN+U+rVV10 single point with independent-particle optics (20 atoms, 100 k-points, 178 bands, k·p interpolation between the k-points, spin-polarised): 4.7 min on 16 vCPUs (Intel Xeon).", "r²SCAN+U+rVV10 single point with independent-particle optics (20 atoms, 100 k-points, 1 k-point for the optics, 50 empty bands, spin-polarised): 2.2 min on 16 vCPUs (Intel Xeon).", "Together these used 2.7 vCPU-hours."]}}